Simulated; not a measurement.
{"formula": "Na3Cd2TcO6", "space_group": "C2/m", "property": "orbital make-up of the electronic states", "method": {"name": "r²SCAN, with Löwdin's projections of the states", "program": "our DFT code", "known_error": "In our tests on 61 crystals, our DFT code and VASP agreed within 0.05 eV on a centre and 1 point on a share nine times in ten, but another choice of orbitals often changes a share by 10 to 60% of itself, and typically moves a centre by 0.1 eV, or by 0.3 for an early metal's d and 0.7 for a metal's p."}, "notes": ["Our DFT code projects the states on free atoms' orbitals, made orthogonal by Löwdin's method, and our own script averages over energy, so counts and shares are approximate.", "A shell's centre is the mean energy of the middle 80% of its filled states, over all its element's atoms, and its marks are the means around their 10% and 90% points. Its count includes its share of the bonds, so a formally empty shell has one too.", "What a shell has below the lowest energy that is counted, as in the 2s bands of N, O and F, is left out, so its count can be short.", "In our tests against measurement (in arXiv:1505.05245 and arXiv:2007.11150), r²SCAN put the d states of Zn and Cd 1.6 to 3.2 eV too high.", "Energies are from the valence-band top, and states are counted down to −12 eV, or −17 for Cd 4d. A shell may have gaps between its marks, so its centre is a mean and needn't be a level. Weight in a distant band can pull a mark far out, and the centre too.", "The shares of the highest filled and the lowest empty state are means over any states that are degenerate with them. Those within 0.3 eV can differ, since a flatter band nearby can outweigh that state.", "The rest of the states lies in shells that aren't named, such as most elements' outer s, or in no orbital, as between the atoms. Most metals' empty p shells aren't projected on, so their neighbours' counts and shares take in part of that weight.", "The remaining notes are on the crystal's structure and ground state.", "r²SCAN can choose the wrong magnetic order, or give one to a crystal that really has none."], "caution": "The crystal's structure or ground state is in some doubt; see the notes after the results.", "values": {"filled_shells": {"Cd 4d": {"electrons_per_atom": 9.9, "centre_eV": -7.51, "lower_mark_eV": -7.8, "upper_mark_eV": -5.8}, "Tc 4d": {"electrons_per_atom": 4.5, "centre_eV": -3.94, "lower_mark_eV": -6.0, "upper_mark_eV": -0.1}, "O 2p": {"electrons_per_atom": 5.1, "centre_eV": -3.03, "lower_mark_eV": -5.7, "upper_mark_eV": -1.3}}, "shares_within_0.3_eV_of_the_valence_band_top_percent": {"Tc 4d": 52, "O 2p": 39, "Cd 4d": 1, "the rest": 8}, "shares_within_0.3_eV_of_the_conduction_band_bottom_percent": {"Tc 4d": 56, "O 2p": 37, "Cd 4d": 1, "the rest": 6}, "shares_of_the_highest_filled_state_percent": {"Tc 4d": 49, "O 2p": 45, "Cd 4d": 1, "the rest": 5}, "shares_of_the_lowest_empty_state_percent": {"Tc 4d": 58, "O 2p": 33, "Cd 4d": 1, "the rest": 8}}, "structure": {"cell": {"a": 5.667, "b": 9.784, "c": 5.681, "beta": 110.15}, "sites": [["Na", "2a", 0, 0, 0], ["Na", "4g", 0, 0.3317, 0], ["Cd", "4h", 0, 0.1682, 0.5], ["Tc", "2d", 0, 0.5, 0.5], ["O", "4i", 0.2834, 0, 0.7054], ["O", "8j", 0.2168, 0.3543, 0.7173]], "relaxed_in": "r²SCAN", "starting_structure": "a calculated one from the Alexandria database"}, "ground_state": {"method": "r²SCAN", "program": "our DFT code", "energy_above_hull_meV_per_atom": 29, "magnetic_order": "antiferromagnetic"}, "notes_on_the_results": {"notes": ["The remaining notes are on the crystal's structure and ground state.", "In its magnetic order, a distortion strains the crystal by up to 0.3% and shifts atoms by up to 0.04 Å, which is averaged out in the structure that is given.", "Without a U, the gap in r²SCAN of a compound with moments on an open d shell can be several times too narrow."]}, "run_times": {"this_property": ["Our DFT code, r²SCAN single point with density of states (24 atoms, 108 k-points, 660-point k-mesh for the density of states, spin-polarised): 5.1 min on 16 vCPUs (Intel Xeon)."]}}